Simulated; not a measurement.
{"formula": "Mg2Al3VS8", "space_group": "R-3m", "property": "electric field gradients and quadrupole couplings", "method": {"name": "r²SCAN", "program": "dft", "known_error": "In our tests on 74 crystals, none a known magnet or with a U, 83 quadrupole couplings lay typically 10% from the measured ones, but small ones can be far off, and in four salts with nearly degenerate d orbitals Fe's Mössbauer splittings were mostly 1.6 to 3 times too large."}, "notes": ["The gradients are for atoms at rest. Vzz is the tensor's principal value of largest size. A coupling is the size of eQVzz/h, for the isotope's tabulated quadrupole moment Q (Stone, IAEA, INDC(NDS)-0833, 2021). A site's number counts its element's sites in the structure's order.", "The remaining notes are on the crystal's structure and ground state.", "r²SCAN can choose the wrong magnetic order, or give one to a crystal that really has none."], "caution": "Some of these results are doubtful; see the notes after them.", "values": {"sites": {"Mg": {"Vzz_1e21_V_per_m2": 0.121, "asymmetry": 0.43, "isotope": "25Mg", "quadrupole_coupling_size_MHz": 0.584, "highest_NQR_line_MHz": 0.17}, "Al": {"Vzz_1e21_V_per_m2": -0.4, "asymmetry": 0.66, "isotope": "27Al", "quadrupole_coupling_size_MHz": 1.41, "highest_NQR_line_MHz": 0.396}, "V": {"Vzz_1e21_V_per_m2": -7.49, "asymmetry": 0.82, "isotope": "51V", "quadrupole_coupling_size_MHz": 9.42, "highest_NQR_line_MHz": 1.87}, "S1": {"Vzz_1e21_V_per_m2": -1.63, "asymmetry": 0.64, "isotope": "33S", "quadrupole_coupling_size_MHz": 2.74, "highest_NQR_line_MHz": 1.46}, "S2": {"Vzz_1e21_V_per_m2": 1.59, "asymmetry": 0.83, "isotope": "33S", "quadrupole_coupling_size_MHz": 2.67, "highest_NQR_line_MHz": 1.48}}}, "structure": {"cell": {"a": 7.201, "c": 17.758}, "sites": [["Mg", "6c", 0, 0, 0.3744], ["Al", "9d", 0.5, 0, 0.5], ["V", "3a", 0, 0, 0], ["S", "6c", 0, 0, 0.2379], ["S", "18h", 0.1517, 0.8483, 0.0884]], "relaxed_in": "r²SCAN", "starting_structure": "a calculated one from the Materials Project"}, "ground_state": {"method": "r²SCAN", "program": "dft", "energy_above_hull_meV_per_atom": 33, "magnetic_order": "antiferromagnetic"}, "notes_on_the_results": {"notes": ["By Löwdin's projections, Al's p orbital along the axis of Vzz holds 0.57 electrons, and the two across it 0.56 each on average. These counts move charge from anions to cations, so they compare only between sites with like neighbours, and to about 0.03 electron. In our tests an imbalance of under 0.2 electron followed the gradient poorly.", "The gradients are those of the magnetic state, whose order, uneven filling of the orbitals or slight distortion can give a site a gradient or an asymmetry that the structure's symmetry forbids. Where it makes a site's atoms differ, the largest is given. Vzz runs from −0.40 to −0.38 at Al and from −1.33 to +1.59 at S2. An NQR line leaves out the hyperfine field of that order, which would split it.", "Where the asymmetry is near 1, Vzz's sign and axis say little.", "The remaining notes are on the crystal's structure and ground state.", "In its magnetic order, a distortion strains the crystal by up to 0.5% and shifts atoms by up to 0.02 Å, which is averaged out in the structure that is given.", "Without a U, the gap in r²SCAN of a compound with moments on an open d shell can be several times too narrow."]}, "run_times": {"this_property": ["r²SCAN single point with electric field gradients (28 atoms, 72 k-points, spin-polarised): 45 s on 16 vCPUs (AMD EPYC).", "r²SCAN single point (28 atoms, 72 k-points, spin-polarised): 62 s on 16 vCPUs (AMD EPYC).", "Together these used 29 vCPU-minutes."]}}